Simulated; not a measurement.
{"property": "core-level binding energies and their shifts (XPS)", "surface": "bare W(110)", "species": "What this step leaves on the surface.", "step": "Dissociative adsorption, on bare W(110): aniline dissociates at a bond to H", "equation": "aniline → NHPh* + H*", "notation": "A star marks what is bound to the surface.", "molecules": ["aniline"], "structure_from": "r²SCAN+rVV10 in our DFT code relaxed it, after a search with a learned potential. In that functional the step's energy is -4.29 eV, where a negative one is downhill. That doesn't show that the step occurs, and the product may have lower forms.", "series": ["Core levels after a step on several surfaces: aniline dissociates at a bond to H, changing the surface", "Core levels after a step on bare W(110): HY dissociates at a bond to H, changing the molecule HY"], "slab": "The slab was cut from the bulk crystal, with 4 atomic layers. The lowest 2 are held at the bulk's places. Here its cell has 64 W, N, 6 C and 7 H in all, on 1.13 nm², which makes 0.88 of the added species per nm².", "definition": "A binding energy is the energy that takes one electron out of that atom's core shell, with the other electrons relaxed and the nuclei held, as in the main line of an X-ray photoelectron spectrum (XPS). It counts from the Fermi level. For a shift from a gas, the clean face's work function is added. A shift is this line less the other, so that a positive one is a higher binding energy. Its initial-state part is the change in the depth of the shell's Kohn–Sham level without a hole, and its final-state part is the rest, which is negative where the hole is better screened. Satellites, multiplets and vibrations are left out.", "method": "Plane-wave PAW DFT in VASP 6.6.1, in r²SCAN, RPBE and PBEsol, all on that one structure, with a cutoff of 450 eV, real-space projectors, Gaussian smearing of 0.15 eV, a Γ-centred 3×3 mesh, and the Coulomb kernel cut off across the vacuum. The PAW files are W_sv_GW, N_GW, C and H. Each energy is the difference of two self-consistent total energies, with and without the hole (ΔSCF). The hole is spherical and has no spin, and the rest of the core is frozen. The runs have no spin. The electron goes to the Fermi level. Our own classical correction, for a charge and its mirror image with the calculated dipole, takes out the repulsion of the hole's periodic images. Charges are Bader's, from critic2, and count the hole's own. They're only a rough guide to a shift, since a hole makes its atom's basin swell, and the border between two atoms of one element moves easily. So a species' gain of Bader electrons overstates what the hole draws from the slab, most of all where its atom is bonded to the surface. A bond here is a distance within about 0.4 Å of the sum of two covalent radii.", "scale": "The calculation gives only differences, so each functional is made to match one measured line of each element, which no shift depends on: N 1s at 405.52 eV in NH3 gas (as given by Jana and Herbert, 2023); C 1s at 290.84 eV in CH4 gas (as given by Wang and Chong, 2025); W 4f7/2 at 31.4 eV from the Fermi level in tungsten (as given by the X-Ray Data Booklet).", "known_errors": "Our lab check was on faces of metals, clean and with atoms or small molecules. r²SCAN missed 19 measured shifts of the substrate's own top atoms by 0.07 eV on average, or 20% of their mean size (RPBE by 0.06 eV and PBEsol by 0.06 eV), and by 0.1 at most, and had the right sign in 15 of the 15 of 0.2 eV or more. It missed 34 binding energies by 0.20 eV on average, or 0.05% (RPBE by 0.26 eV and PBEsol by 0.27 eV), and by 0.7 at most. In a change of those from one species or surface to another it missed by 0.29 eV, or 23% of the changes' mean size. That met our own marks. It had no case like this one, with such a species on this sort of substrate, so these values' errors may be larger. On the molecules by which we chose the PAW files, r²SCAN's shifts differed on average from those of all-electron PySCF, whose whole core relaxes, by 0.04 eV for N (1%; 8 molecules; 0.02 eV in the final-state part alone), 0.05 eV for C (1%; 10 molecules; 0.03 eV in the final-state part alone) and 0.07 eV for W (1%; 4 molecules; 0.03 eV in the final-state part alone). In tests on Al, Cu or Ru, a line moved by 0.02 eV on average and 0.07 at most with the holes twice as far apart, at the same coverage (6 holes, in PBEsol); by 0.01 eV on average and 0.02 at most with a finer k-mesh (6 holes, in PBEsol); by 0.04 eV on average and 0.14 at most with a cutoff of 600 eV and exact projectors (6 holes, in r²SCAN). At the top of a tall species the holes' distance moved one by 0.11 eV. No thicker slab of a metal was tested. No shift of a surface species from a free molecule was checked against measurements, and such a one also has the error of the face's vacuum level. The lines are for this coverage, and include the field of the species in the other cells. In three PBEsol tests outside metals, a quarter of the coverage moved a line by 0.14 to 0.37 eV, or 14 to 27% of the species' change to the vacuum level. A line also depends on its structure: bonds 0.02 Å shorter moved one molecule's Hf 4f by 0.22 eV.", "not_calculated": "The lines of 1 further sort of atom in or beside the species.", "substrate": {"about": "Its own lines are of a hole in a supercell of 64 atoms of the bulk crystal, at the slab's calculated lattice. The scales' crystals have lattices of their own, so even a pure metal's line can differ a little from the one that sets its scale.", "binding_energy_eV": {"W 4f7/2": {"r²SCAN": 31.39, "RPBE": 31.39, "PBEsol": 31.39}}, "clean_face's_work_function_eV": {"r²SCAN": 4.92, "RPBE": 4.68, "PBEsol": 4.92}, "work_function_with_the_species_in_r²SCAN_eV": 3.95}, "lines": [{"line": "N 1s", "atom": "N1", "which_is": "N in C6H6N, bonded to H and C, and to 2 W of the surface", "atoms_like_it_with_itself": 1, "bond_lengths_ang": {"H": [1.02], "C": [1.46], "surface W": [2.11, 2.35]}, "height_over_the_clean_face's_outermost_heavy_atom_ang": 1.8, "binding_energy_eV": {"r²SCAN": 398.51, "RPBE": 398.55, "PBEsol": 398.69}, "shifts": [{"from": "free aniline's N bonded to 2 H and C", "eV": {"r²SCAN": -1.86, "RPBE": -1.97, "PBEsol": -1.7}, "initial-state_part_in_r²SCAN_eV": 1.56, "final-state_part_in_r²SCAN_eV": -3.42}], "in_r²SCAN": {"bader_charge_without_and_with_the_hole_e": [-1.3, -1.27], "species'_gain_of_bader_electrons_with_the_hole": 0.7, "correction_for_the_hole's_images_already_included_eV": 0.0}}, {"line": "C 1s", "atom": "C2", "which_is": "C in C6H6N, bonded to N and 2 C, and to W of the surface", "atoms_like_it_with_itself": 1, "bond_lengths_ang": {"N": [1.46], "C": [1.46, 1.47], "surface W": [2.36]}, "height_over_the_clean_face's_outermost_heavy_atom_ang": 1.9, "binding_energy_eV": {"r²SCAN": 285.33, "RPBE": 285.34, "PBEsol": 285.49}, "shifts": [{"from": "free aniline's C bonded to N and 2 C", "eV": {"r²SCAN": -1.08, "RPBE": -1.17, "PBEsol": -1.0}, "initial-state_part_in_r²SCAN_eV": 2.03, "final-state_part_in_r²SCAN_eV": -3.11}], "in_r²SCAN": {"bader_charge_without_and_with_the_hole_e": [0.14, -0.85], "species'_gain_of_bader_electrons_with_the_hole": 0.9, "correction_for_the_hole's_images_already_included_eV": 0.0}}, {"line": "C 1s", "atom": "C3", "which_is": "C in C6H6N, bonded to H and 2 C, and to W of the surface", "atoms_like_it_with_itself": 3, "bond_lengths_ang": {"H": [1.08], "C": [1.46, 1.47], "surface W": [2.18]}, "height_over_the_clean_face's_outermost_heavy_atom_ang": 2.3, "binding_energy_eV": {"r²SCAN": 283.92, "RPBE": 283.96, "PBEsol": 284.07}, "shifts": [{"from": "free aniline's C bonded to H and 2 C (the mean of 2 such atoms, at 289.86 eV in r²SCAN)", "eV": {"r²SCAN": -1.02, "RPBE": -1.13, "PBEsol": -0.97}, "initial-state_part_in_r²SCAN_eV": 1.73, "final-state_part_in_r²SCAN_eV": -2.75}], "in_r²SCAN": {"bader_charge_without_and_with_the_hole_e": [-0.18, -1.24], "species'_gain_of_bader_electrons_with_the_hole": 0.88, "range_of_the_like_atoms'_initial-state_shifts_from_this_one_eV": [-0.09, 0.0], "correction_for_the_hole's_images_already_included_eV": 0.0}}, {"line": "C 1s", "atom": "C4", "which_is": "C in C6H6N, bonded to H and 2 C, and to W of the surface", "atoms_like_it_with_itself": 1, "bond_lengths_ang": {"H": [1.09], "C": [1.43, 1.46], "surface W": [2.49]}, "height_over_the_clean_face's_outermost_heavy_atom_ang": 2.1, "binding_energy_eV": {"r²SCAN": 284.5, "RPBE": 284.5, "PBEsol": 284.6}, "shifts": [{"from": "free aniline's C bonded to H and 2 C (the mean of 2 such atoms, at 290.08 eV in r²SCAN)", "eV": {"r²SCAN": -0.66, "RPBE": -0.78, "PBEsol": -0.62}, "initial-state_part_in_r²SCAN_eV": 2.27, "final-state_part_in_r²SCAN_eV": -2.93}], "in_r²SCAN": {"bader_charge_without_and_with_the_hole_e": [-0.29, -1.26], "species'_gain_of_bader_electrons_with_the_hole": 0.84, "correction_for_the_hole's_images_already_included_eV": 0.0}}, {"line": "C 1s", "atom": "C5", "which_is": "C in C6H6N, bonded to H and 2 C, and to 2 W of the surface", "atoms_like_it_with_itself": 1, "bond_lengths_ang": {"H": [1.09], "C": [1.46, 1.47], "surface W": [2.47, 2.7]}, "height_over_the_clean_face's_outermost_heavy_atom_ang": 2.1, "binding_energy_eV": {"r²SCAN": 284.46, "RPBE": 284.48, "PBEsol": 284.6}, "shifts": [{"from": "free aniline's C bonded to H and 2 C (the mean of 2 such atoms, at 290.08 eV in r²SCAN)", "eV": {"r²SCAN": -0.7, "RPBE": -0.8, "PBEsol": -0.62}, "initial-state_part_in_r²SCAN_eV": 2.24, "final-state_part_in_r²SCAN_eV": -2.94}], "in_r²SCAN": {"bader_charge_without_and_with_the_hole_e": [-0.26, -1.2], "species'_gain_of_bader_electrons_with_the_hole": 0.83, "correction_for_the_hole's_images_already_included_eV": 0.0}}, {"line": "W 4f7/2", "atom": "W6", "which_is": "surface W bonded to 10 W, and to 2 C of the species", "atoms_like_it_with_itself": 3, "bond_lengths_ang": {"W": "2.73 to 3.19", "species C": [2.25, 2.49]}, "height_over_the_clean_face's_outermost_heavy_atom_ang": 0.1, "binding_energy_eV": {"r²SCAN": 31.17, "RPBE": 31.17, "PBEsol": 31.18}, "shifts": [{"from": "the substrate's own line", "eV": {"r²SCAN": -0.22, "RPBE": -0.22, "PBEsol": -0.21}, "initial-state_part_in_r²SCAN_eV": -0.11, "final-state_part_in_r²SCAN_eV": -0.11}], "in_r²SCAN": {"bader_charge_without_and_with_the_hole_e": [0.27, -0.33], "range_of_the_like_atoms'_initial-state_shifts_from_this_one_eV": [-0.07, 0.1], "correction_for_the_hole's_images_already_included_eV": 0.0}}, {"line": "W 4f7/2", "atom": "W7", "which_is": "surface W bonded to H and 10 W", "atoms_like_it_with_itself": 2, "bond_lengths_ang": {"H": [1.89], "W": "2.68 to 3.16"}, "height_over_the_clean_face's_outermost_heavy_atom_ang": 0.0, "binding_energy_eV": {"r²SCAN": 31.19, "RPBE": 31.2, "PBEsol": 31.2}, "shifts": [{"from": "the substrate's own line", "eV": {"r²SCAN": -0.2, "RPBE": -0.19, "PBEsol": -0.19}, "initial-state_part_in_r²SCAN_eV": -0.06, "final-state_part_in_r²SCAN_eV": -0.14}], "in_r²SCAN": {"bader_charge_without_and_with_the_hole_e": [0.11, -0.48], "range_of_the_like_atoms'_initial-state_shifts_from_this_one_eV": [0.0, 0.1], "correction_for_the_hole's_images_already_included_eV": 0.0}}, {"line": "W 4f7/2", "atom": "W8", "which_is": "surface W bonded to H and 10 W, and to N of the species", "atoms_like_it_with_itself": 1, "bond_lengths_ang": {"H": [2.03], "W": "2.71 to 3.25", "species N": [2.35]}, "height_over_the_clean_face's_outermost_heavy_atom_ang": 0.1, "binding_energy_eV": {"r²SCAN": 31.41, "RPBE": 31.4, "PBEsol": 31.41}, "shifts": [{"from": "the substrate's own line", "eV": {"r²SCAN": 0.02, "RPBE": 0.01, "PBEsol": 0.02}, "initial-state_part_in_r²SCAN_eV": 0.18, "final-state_part_in_r²SCAN_eV": -0.16}], "in_r²SCAN": {"bader_charge_without_and_with_the_hole_e": [0.34, -0.22], "correction_for_the_hole's_images_already_included_eV": 0.0}}, {"line": "W 4f7/2", "atom": "W9", "which_is": "surface W bonded to 10 W, and to N of the species", "atoms_like_it_with_itself": 1, "bond_lengths_ang": {"W": "2.71 to 3.31", "species N": [2.11]}, "height_over_the_clean_face's_outermost_heavy_atom_ang": 0.0, "binding_energy_eV": {"r²SCAN": 31.38, "RPBE": 31.36, "PBEsol": 31.36}, "shifts": [{"from": "the substrate's own line", "eV": {"r²SCAN": -0.01, "RPBE": -0.03, "PBEsol": -0.03}, "initial-state_part_in_r²SCAN_eV": 0.11, "final-state_part_in_r²SCAN_eV": -0.12}], "in_r²SCAN": {"bader_charge_without_and_with_the_hole_e": [0.29, -0.28], "correction_for_the_hole's_images_already_included_eV": 0.0}}], "agreement_of_the_functionals": {"shifts_whose_sign_they_agree_on": 7, "shifts_whose_sign_they_disagree_on": 0, "other_shifts_within_0.1_eV_of_zero_in_one_or_more": 2, "their_mean_span": "0.11 eV, or 17% of the shifts' mean size"}, "clean_face's_top_atoms'_binding_energies_in_r²SCAN_eV": ["W bonded to 10 W, 0.0 Å deep: 31.16", "W bonded to 14 W, 2.2 Å deep: 31.40"], "structure": {"about": "In Å, with z along the outward normal. The atoms with lines are numbered, and the rest of the species and the slab's nearest atoms follow.", "cell_ang": [[10.951, 0.0, 0.0], [-3.65, 10.325, 0.0], [0.0, 0.0, 20.0]], "atoms": ["N1 0.00 0.00 0.00", "C2 -1.43 -0.23 0.18", "C3 -2.39 0.82 0.49", "C4 -3.20 -1.97 0.37", "C5 -3.80 0.44 0.38", "W6 -4.47 -1.42 -1.70", "W7 1.95 -3.94 -1.74", "W8 1.05 -1.33 -1.63", "W9 0.15 1.22 -1.72", "C -4.21 -0.96 0.49", "C -1.78 -1.64 0.37", "H 0.51 0.19 0.86", "H -2.10 1.70 1.06", "H -4.52 1.17 0.79", "H -5.12 -1.19 1.03", "H -3.45 -2.97 0.72", "H -1.08 -2.28 0.90", "H 0.73 -3.05 -0.60", "W -1.74 -1.49 -1.80", "W -2.61 1.15 -1.66", "W -5.32 1.21 -1.72", "W 2.85 -2.67 -3.92", "W 1.04 -5.26 -3.93", "W -0.78 3.77 -1.79", "W 3.75 -1.36 -1.77", "W -3.52 -3.99 -1.80", "W -0.78 -0.08 -3.92", "W 4.67 -3.96 -1.78", "W 1.06 2.51 -3.95", "W -0.78 -4.01 -1.75", "W -5.37 -2.69 -3.95", "W 1.94 -0.09 -3.92", "W 2.90 1.21 -1.78", "W -3.53 -0.11 -3.95", "W 0.12 -2.67 -3.91", "W 1.96 3.77 -1.77", "W -1.68 2.49 -3.94", "W 3.77 -5.25 -3.92", "W -6.26 -0.10 -3.92", "W 0.15 -6.54 -1.78", "W -2.64 -2.70 -3.97"]}, "run_times": ["the ground state of a slab in VASP, in PBEsol and then RPBE and then r²SCAN (78 atoms): 6,966 s on 16 vCPUs (AMD EPYC).", "a core hole of a slab in VASP, in PBEsol and then RPBE and then r²SCAN, 9 runs (78 atoms): 3,392 to 8,222 s each on 16 vCPUs (AMD EPYC, Intel Xeon)."]}